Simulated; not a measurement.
{"formula": "TeS", "space_group": "P2_12_12_1", "property": "lattice thermal conductivity", "of": {"temperature_K": 600}, "method": {"name": "the phonons' Boltzmann equation with three-phonon, four-phonon and isotope scattering, and wave-like tunnelling between branches, on forces from r²SCAN+rVV10", "program": "The DFT code, phono3py 4.13 and FourPhonon 1.3, with our own scripts for the force constants", "known_error": "In our tests near 300 K, some in PBEsol, crystals that were too anharmonic for this method or had imaginary modes came out at 0.3 to 4 times the measured value."}, "notes": ["Te and S are ordered here on sites with like surroundings, over which a real sample may mix them at random. The conductivity is the ordered model's. Scattering by disorder is left out, so the disordered alloy's may be several times lower, above all where it mixes unlike masses.", "An element's sites are numbered in the order in which the structure lists them.", "Wavevectors q are in the reciprocal axes of the conventional cell.", "The values leave out spin–orbit coupling.", "The remaining notes are on the crystal's structure and ground state.", "Without spin–orbit coupling, a narrow gap in r²SCAN+rVV10 of a compound of Sb, Te, Hg or Tl can be too wide as well as too narrow."], "caution": "Some of these results are doubtful; see the notes after them.", "values": {"conductivity_W_per_m_K": null}, "structure": {"cell": {"a": 6.625, "b": 7.472, "c": 10.434}, "sites": [["Te", "4a", 0.2208, 0.0375, 0.3925], ["Te", "4a", 0.2554, 0.3637, 0.6928], ["S", "4a", 0.0764, 0.5583, 0.552], ["S", "4a", 0.1279, 0.0796, 0.6133]], "relaxed_in": "r²SCAN+rVV10", "starting_structure": "a calculated one from the Alexandria database"}, "ground_state": {"method": "r²SCAN+rVV10", "program": "dft", "energy_above_hull_meV_per_atom": 95, "magnetic_order": "none"}, "notes_on_the_results": {"notes": ["The conductivity isn't settled, since at 600 K the calculated widths of its phonons are on average 11.1% of their frequencies, and we trust this perturbation theory only up to 8%. Without four-phonon scattering, whose calculated rates are unsure once they are so high, the mean width would be 6.9%. The fitted force constants give no imaginary phonon.", "Much of the heat would pass by tunnelling between modes, which this method overestimates in a crystal of weakly bound layers, chains or molecules. The solution itself came to 0.32 W/(m K), as a mean over directions. That and the figures below may be far off, and count as no values. In our tests, crystals that were too anharmonic mostly came out at 0.4 to 0.9 times their measured conductivities, but CuI at 4 times. The force constants were fitted to the forces in 86 randomly displaced supercells, with Born charges found by perturbation theory with r²SCAN.", "By direction, the solution came to 0.39 W/(m K) along a, 0.25 along b and 0.32 along c. The lowest isn't settled, since much of it is tunnelling between modes, which this method overestimates across weakly bound layers or chains. The middle principal value, 0.32, may be too high, since 51% of it is tunnelling between modes, which this method overestimates across weakly bound chains or molecules.", "The heat capacity is 1.26 MJ/(m³ K). In displacements as large as classical thermal motion's, the cubic forces are 29% of the harmonic ones. The strongest bonds set that figure, which says little of a loosely held atom. Over all the modes, most of which carry little heat, the phonons' widths are on average 11.1% of their frequencies, and would be 6.9% without four-phonon scattering. Four-phonon collisions make 23% of the scattering of those that carry the heat.", "Half of the heat is carried by phonons below 21 cm⁻¹, and nine tenths below 230, in a spectrum that reaches 343 and whose widest gap runs from 167 to 221. Half is carried by free paths of over 2.5 nm, in modes that hold 1.6% of the heat capacity. Half is carried by phonons that are faster than 1.1 km/s, and half by those that live longer than 2.5 ps. These medians follow whichever modes still carry the heat, so more scattering can raise them.", "By frequency, in steps of 25 cm⁻¹ from zero, the shares of the heat are 57, 18, 6, 3, 4, 0, 1, 0, 0 and 6%, with 5% above 250. By branch, counted from the lowest at each wavevector, the first 6 carry 22, 19, 18, 5, 4 and 2%, and the other 42 together 30%.", "These are the 8 modes with the largest shares of the heat on this mesh of 405 wavevectors, each with its number of equivalent wavevectors, its frequency, speed and lifetime, and their joint share: branch 3 at q = (1/9, 1/9, 0), ×4, 16 cm⁻¹, 2.4 km/s, 6.5 ps, 2.7%; branch 3 at q = (1/9, 0, 0), ×2, 14 cm⁻¹, 2.5 km/s, 7.8 ps, 2.2%; branch 1 at q = (0, 0, 1/5), ×2, 6 cm⁻¹, 1.7 km/s, 14 ps, 2.1%; branch 3 at q = (0, 1/9, 0), ×2, 9 cm⁻¹, 1.7 km/s, 20 ps, 2.1%; branch 1 at q = (1/9, 1/9, 0), ×4, 9 cm⁻¹, 1.4 km/s, 14 ps, 2.0%; branch 2 at q = (1/9, 1/9, 1/5), ×8, 14 cm⁻¹, 1.3 km/s, 7.3 ps, 1.8%; branch 3 at q = (0, 0, 1/5), ×2, 14 cm⁻¹, 2.0 km/s, 8.3 ps, 1.8%; branch 1 at q = (0, 1/9, 0), ×2, 4 cm⁻¹, 1.3 km/s, 29 ps, 1.8%. The modes nearest Γ also stand for the longer waves that the mesh misses, so their shares, and those of the lowest frequencies, depend on the mesh. The four-phonon rates are sampled at random, so the lifetime and share of a mode that is scattered mostly that way can be far off.", "It would be 21% higher without four-phonon scattering, 1% higher with one isotope of each element, and the same by relaxation times, which treat every collision as resisting the flow. Tunnelling between modes gives 51% of it, or 0.16 W/(m K), which is left out of the shares of the heat above. Our own correction for the longest sound waves, which phono3py's mesh samples poorly, gives 6% of the conductivity. In grains of 100 nm, whose walls scatter every phonon, it is 0.31 W/(m K), or 97% as much. That includes 0.17 W/(m K) of tunnelling, which was calculated again with the walls' scattering added to the modes' widths. Of the heat in those grains, tunnelling aside, half is carried below 23 cm⁻¹ and nine tenths below 233, and the lowest three branches carry 57%. Tunnelling isn't calculated again for the mean values without four-phonon scattering and with one isotope of each element, but is held at 0.16 W/(m K).", "By the fitted force constants, the lowest optical mode at Γ is 28 cm⁻¹, moving the atoms mostly along a, with 79% of its kinetic energy on Te (45% on Te1 and 34% on Te2) and 21% on S (10% on S1 and 10% on S2); and the lowest mode of the waves that double the cell, at q = (0, 1/2, 1/2), is 13 cm⁻¹, with 79% of its kinetic energy on Te (40% on Te1 and 39% on Te2) and 21% on S (11% on S2 and 10% on S1). Under 40 cm⁻¹ the fit can be off by tens of cm⁻¹, and can hide a weak instability. A mode can be low because its atoms are heavy, so these shares needn't show which atom is held most loosely.", "At 600 K its phonons are strongly damped. Heat then also shifts their frequencies, which is left out, and can change the value by a third or more.", "A separate calculation of its harmonic spectrum, by frozen waves, found no imaginary mode at its own wavevectors.", "The remaining notes are on the crystal's structure and ground state.", "Another structure of this formula, one built by analogy with a form of TeSe, in space group P1, lies 56 meV per atom below the crystal."]}, "run_times": {"this_property": ["Drawing of randomly displaced supercells: 1 s on 4 vCPUs (AMD EPYC).", "r²SCAN+rVV10 single point, 90 runs: from 9 s (64 atoms, 3 k-points) to 43 s (80 atoms, 9 k-points) on 16 vCPUs, summing to 28 min.", "r²SCAN DFPT permittivity and Born charges with their ground state (16 atoms, 48 k-points, further k-points of its own for the field's response): 51 s on 16 vCPUs (AMD EPYC).", "phono3py and FourPhonon, phonon Boltzmann transport with three-phonon scattering and randomly sampled four-phonon processes, after a fit of force constants to given forces (16 atoms, 405 three-phonon q-points): 4.6 min on 16 vCPUs (AMD EPYC).", "Together these used 9.0 vCPU-hours."]}}